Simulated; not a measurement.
{"formula": "La3UO6Cl3", "space_group": "P6_3/m", "property": "phonon spectrum", "method": {"name": "harmonic phonons by finite displacements in r²SCAN", "program": "The DFT code for the forces and phonopy 4.13 for the interpolation, with our own scripts for the force constants and sums", "known_error": "In our tests of r²SCAN on insulators without moments, the highest optical frequency at Γ, without any longitudinal shift, was typically 1.3% from the measured one (91 crystals) and the entropy at 298 K 1.2% (62), with nine in ten within about 6 and 4%, but one soft polar mode was 30% too low."}, "notes": ["The force constants are from frozen waves at 4 distinct wavevectors, on a superlattice that is at least 11 Å across.", "The LO–TO splitting is from Born charges and ε∞ found by perturbation theory with r²SCAN.", "The sums over the modes are given whether or not the crystal survives to each temperature, and leave out anharmonicity and thermal expansion.", "An instability between the calculated wavevectors could be missed, as could a weak one to a uniform strain.", "The Debye temperature is that of a Debye spectrum with the same mean frequency, and can lie far from the usual one, which rests on the sound waves.", "The dispersion's lines are in the reciprocal axes of the conventional cell, and run from Γ up to the wave that doubles the primitive cell. A point with * is interpolated, which is least sure for the lowest branches, and can make a real mode imaginary. At ζ = 0 the longitudinal modes have their shift for that direction.", "The vibrations are calculated without spin–orbit coupling, which can shift them with such heavy atoms.", "The remaining notes are on the crystal's structure and ground state.", "Where empty 5f levels set the gap, that in r²SCAN can be far narrower than a hybrid functional's, and we haven't tested it against measurement.", "With spin–orbit coupling a gap in r²SCAN is usually too narrow, so it needn't be nearer the real one than the gap without."], "structure": {"cell": {"a": 9.564, "c": 5.632}, "sites": [["La", "6h", 0.405, 0.0898, 0.25], ["U", "2c", "1/3", "2/3", 0.25], ["O", "12i", 0.1531, 0.5193, 0.0095], ["Cl", "6h", 0.0578, 0.8075, 0.25]], "relaxed_in": "r²SCAN", "starting_structure": "a calculated one from the Materials Project"}, "values": {"has_imaginary_modes": false, "highest_frequency_cm-1": 704, "optical_frequencies_at_gamma_cm-1": [72, 72, 75, 82, 82, 85, 85, 89, 93, 99, 99, 105, 105, 115, 115, 117, 130, 130, 131, 136, 137, 144, 144, 146, 146, 152, 152, 157, 157, 171, 171, 181, 182, 183, 185, 189, 189, 192, 192, 193, 193, 195, 195, 220, 274, 290, 300, 300, 303, 306, 306, 329, 335, 338, 338, 378, 378, 393, 393, 395, 395, 446, 456, 456, 461, 461, 485, 498, 503, 503, 529, 571, 571, 699, 704], "frequencies_at_zone_boundary_cm-1": {"M": [36, 40, 55, 55, 64, 69, 76, 83, 86, 91, 97, 98, 100, 101, 107, 109, 110, 115, 118, 123, 124, 130, 132, 135, 140, 144, 149, 149, 151, 156, 165, 165, 166, 169, 170, 178, 184, 184, 187, 188, 193, 195, 198, 201, 205, 209, 246, 260, 293, 297, 304, 307, 322, 327, 332, 334, 338, 371, 378, 379, 389, 395, 400, 410, 421, 430, 461, 469, 482, 488, 500, 508, 520, 546, 580, 594, 700, 702], "L": [57, 57, 58, 58, 88, 88, 88, 88, 93, 93, 98, 98, 100, 100, 103, 103, 115, 115, 118, 118, 129, 129, 146, 146, 147, 147, 149, 149, 151, 151, 155, 155, 161, 161, 176, 176, 183, 183, 188, 188, 196, 196, 240, 240, 244, 244, 252, 252, 292, 292, 313, 313, 321, 321, 358, 358, 364, 364, 372, 372, 388, 388, 418, 418, 428, 428, 454, 454, 458, 458, 515, 515, 526, 526, 583, 583, 694, 694], "A": [57, 57, 57, 57, 85, 85, 85, 85, 92, 92, 98, 98, 105, 105, 105, 105, 120, 120, 120, 120, 128, 128, 132, 132, 147, 147, 147, 147, 150, 150, 155, 155, 155, 155, 182, 182, 189, 189, 189, 189, 194, 194, 246, 246, 246, 246, 253, 253, 287, 287, 309, 309, 309, 309, 361, 361, 361, 361, 388, 388, 388, 388, 403, 403, 434, 434, 451, 451, 451, 451, 524, 524, 524, 524, 587, 587, 695, 695]}, "dispersion_cm-1": {"(ζ, 0, 0)": {"ζ = 0": [0, 0, 0, 72, 72, 75, 82, 85, 85, 89, 93, 97, 99, 99, 105, 105, 115, 115, 117, 130, 131, 134, 136, 137, 144, 144, 146, 146, 152, 157, 157, 169, 171, 171, 181, 182, 183, 185, 189, 192, 192, 193, 193, 195, 195, 218, 220, 274, 290, 300, 303, 306, 306, 329, 335, 338, 338, 365, 378, 378, 393, 393, 395, 395, 446, 456, 457, 461, 461, 485, 498, 503, 529, 571, 571, 584, 699, 704], "ζ = 1/4*": [23, 24, 43, 65, 66, 71, 79, 84, 85, 90, 91, 98, 100, 103, 103, 105, 113, 116, 121, 125, 129, 133, 135, 137, 141, 145, 145, 149, 152, 155, 157, 169, 169, 170, 176, 180, 182, 185, 185, 189, 191, 194, 196, 200, 203, 214, 233, 268, 292, 299, 303, 306, 313, 328, 334, 337, 338, 368, 378, 379, 391, 395, 395, 401, 432, 445, 461, 462, 471, 495, 497, 501, 526, 557, 575, 591, 699, 703], "ζ = 1/2": [36, 40, 55, 55, 64, 69, 76, 83, 86, 91, 97, 98, 100, 101, 107, 109, 110, 115, 118, 123, 124, 130, 132, 135, 140, 144, 149, 149, 151, 156, 165, 165, 166, 169, 170, 178, 184, 184, 187, 188, 193, 195, 198, 201, 205, 209, 246, 260, 293, 297, 304, 307, 322, 327, 332, 334, 338, 371, 378, 379, 389, 395, 400, 410, 421, 430, 461, 469, 482, 488, 500, 508, 520, 546, 580, 594, 700, 702]}, "(ζ, ζ, 0)": {"ζ = 0": [0, 0, 0, 72, 72, 75, 82, 85, 85, 89, 93, 97, 99, 99, 105, 105, 115, 115, 117, 130, 131, 134, 136, 137, 144, 144, 146, 146, 152, 157, 157, 169, 171, 171, 181, 182, 183, 185, 189, 192, 192, 193, 193, 195, 195, 218, 220, 274, 290, 300, 303, 306, 306, 329, 335, 338, 338, 365, 378, 378, 393, 393, 395, 395, 446, 456, 457, 461, 461, 485, 498, 503, 529, 571, 571, 584, 699, 704], "ζ = 1/3*": [41, 48, 48, 55, 55, 75, 82, 82, 84, 92, 97, 97, 100, 103, 109, 109, 114, 114, 120, 120, 124, 125, 125, 134, 148, 148, 148, 148, 150, 150, 166, 168, 168, 168, 168, 174, 184, 188, 188, 190, 190, 191, 198, 202, 202, 214, 253, 253, 296, 296, 305, 307, 324, 324, 334, 334, 336, 373, 373, 379, 389, 395, 410, 410, 419, 419, 461, 473, 484, 484, 502, 515, 515, 559, 559, 599, 701, 701], "ζ = 1/2": [36, 40, 55, 55, 64, 69, 76, 83, 86, 91, 97, 98, 100, 101, 107, 109, 110, 115, 118, 123, 124, 130, 132, 135, 140, 144, 149, 149, 151, 156, 165, 165, 166, 169, 170, 178, 184, 184, 187, 188, 193, 195, 198, 201, 205, 209, 246, 260, 293, 297, 304, 307, 322, 327, 332, 334, 338, 371, 378, 379, 389, 395, 400, 410, 421, 430, 461, 469, 482, 488, 500, 508, 520, 546, 580, 594, 700, 702]}, "(0, 0, ζ)": {"ζ = 0": [0, 0, 0, 72, 72, 75, 82, 82, 85, 85, 89, 93, 99, 99, 105, 105, 115, 115, 117, 130, 130, 131, 136, 144, 144, 146, 146, 152, 152, 157, 157, 171, 171, 176, 181, 182, 183, 185, 189, 189, 192, 192, 193, 193, 195, 195, 228, 274, 290, 300, 300, 303, 306, 306, 335, 338, 338, 378, 378, 393, 393, 395, 395, 400, 446, 456, 456, 461, 461, 498, 503, 503, 529, 571, 571, 589, 699, 704], "ζ = 1/4*": [35, 35, 66, 66, 75, 79, 79, 85, 90, 90, 92, 95, 104, 104, 105, 105, 116, 116, 122, 123, 129, 129, 132, 132, 145, 145, 149, 149, 153, 153, 157, 164, 164, 165, 178, 180, 188, 188, 189, 191, 191, 193, 218, 218, 225, 225, 236, 271, 282, 294, 294, 298, 318, 318, 346, 346, 361, 371, 371, 380, 380, 409, 416, 416, 431, 431, 435, 471, 478, 478, 495, 495, 557, 558, 558, 592, 696, 700], "ζ = 1/2": [57, 57, 57, 57, 85, 85, 85, 85, 92, 92, 98, 98, 105, 105, 105, 105, 120, 120, 120, 120, 128, 128, 132, 132, 147, 147, 147, 147, 150, 150, 155, 155, 155, 155, 182, 182, 189, 189, 189, 189, 194, 194, 246, 246, 246, 246, 253, 253, 287, 287, 309, 309, 309, 309, 361, 361, 361, 361, 388, 388, 388, 388, 403, 403, 434, 434, 451, 451, 451, 451, 524, 524, 524, 524, 587, 587, 695, 695]}}, "density_of_states": {"bin_width_cm-1": 40, "percent_of_modes": [1, 7, 16, 17, 14, 4, 3, 6, 6, 7, 5, 5, 3, 2, 3, 0, 0, 3]}, "mean_frequency_cm-1": 253, "mean_frequency_by_element_cm-1": {"La": 120, "U": 158, "O": 382, "Cl": 159}, "debye_temperature_of_the_mean_frequency_K": 485, "widest_gap_cm-1": 95, "branch_groups": [{"branches": 48, "range_cm-1": [0, 274], "kinetic_energy_percent": {"La": 37, "Cl": 36, "O": 16, "U": 11}}, {"branches": 28, "range_cm-1": [282, 599], "kinetic_energy_percent": {"O": 94}}, {"branches": 2, "range_cm-1": [694, 704], "kinetic_energy_percent": {"O": 100}}], "zero_point_energy_meV_per_atom": 47.0, "vibrational_free_energy_meV_per_atom": {"50 K": 47, "100 K": 44, "200 K": 29, "298 K": 5, "600 K": -108, "1000 K": -316}, "vibrational_entropy_J_per_K_mol_atoms": {"50 K": 2.7, "100 K": 8.6, "200 K": 19.3, "298 K": 27.4, "600 K": 43.4, "1000 K": 55.8}, "isochoric_heat_capacity_J_per_K_mol_atoms": {"50 K": 5.5, "100 K": 12.0, "200 K": 18.6, "298 K": 21.4, "600 K": 23.9, "1000 K": 24.6}, "isochoric_specific_heat_at_298_K_J_per_g_K": 0.325, "mean_on_site_force_constant_N_per_m": {"La": 147, "U": 565, "O": 156, "Cl": 59}, "rms_displacement_along_one_axis_at_298_K_Å": {"La": 0.081, "U": 0.069, "O": 0.091, "Cl": 0.109}, "rms_displacement_along_one_axis_at_0_K_Å": {"La": 0.035, "U": 0.027, "O": 0.059, "Cl": 0.058}, "rms_displacement_by_axis_at_298_K_Å": {"La": {"c": 0.079, "perpendicular to c": 0.083}, "U": {"c": 0.056, "perpendicular to c": 0.075}, "O": {"c": 0.085, "perpendicular to c": 0.094}, "Cl": {"c": 0.103, "perpendicular to c": 0.113}}}, "ground_state": {"method": "r²SCAN", "program": "dft", "energy_above_hull_meV_per_atom": 0, "magnetic_order": "none"}, "notes_on_the_results": {"notes": ["The optical frequencies at Γ are without the shift of the longitudinal modes, which takes none above the highest.", "The zone's boundary is listed only where a wave doubles the cell. The softest mode there has 48% of its kinetic energy on La and 39% on U, and moves the atoms mostly perpendicular to c."]}, "run_times": {"this_property": ["r²SCAN single point (26 atoms, 72 k-points): 34 s on 4 vCPUs (AMD EPYC).", "r²SCAN single point, 66 runs: from 20 s (26 atoms, 72 k-points) to 72 s (52 atoms, 36 k-points) on 16 vCPUs (AMD EPYC), summing to 54 min.", "r²SCAN DFPT permittivity and Born charges with their ground state (26 atoms, 45 k-points, 96-point k-mesh for the field's response in a reduced basis): 5.2 min on 16 vCPUs (AMD EPYC).", "phonopy, phonon spectrum and thermal properties from given force constants (26 atoms): 6 s on 4 vCPUs (AMD EPYC).", "phonopy, phonon density of states from given force constants (26 atoms): 3 s on 4 vCPUs (AMD EPYC).", "phonopy, phonon dispersion from given force constants (26 atoms): 2 s on 4 vCPUs (AMD EPYC).", "Together these used 16 vCPU-hours."]}}